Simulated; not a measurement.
{"material": "amorphous B₂Hf₂O₇ on 4H-SiC", "family": "amorphous insulators on GaN and silicon carbide", "design": {"channel": "4H-SiC", "host": "Hf", "guest": "B", "share": 0.5, "nitrogen": 0}, "what": "one cell of amorphous B₂Hf₂O₇", "formula": "Hf20B20O70", "method": "Quenched from the melt with the learned potential PET-MAD, which also gave the vibrations, and relaxed with its cell in r²SCAN (our DFT code). The gap with vibrations is from one snapshot, so its difference from the gap at rest is noisy. A gap is at Γ. It passes over one filled level for every 20 anions, and up to as many empty ones that are spread over fewer than ten atoms. The optical permittivity is from r²SCAN in VASP.", "check_against_measurements": {"summary": "Barriers for holes were compared with 18 photoemission values from three groups, mostly of simple oxides on GaN. A change of insulator within one group's values was 0.63 eV off, against 1.03 eV for predicting no change, but among the metal oxides alone it was hardly better than predicting no change. Barriers for electrons failed the same check (1.6 eV off, no better than no change), and oxynitrides, the interface's own dipole and the other properties are unchecked.", "properties": {"barrier for holes": {"bar": "missed, with an error in a change of 0.63 eV, where 0.5 was allowed and predicting no change gives 1.03", "least_change_taken_as_resolved": "0.65 eV"}}, "failed": {"barrier for electrons": "an error in a change of 1.63 eV, against a bar of 0.50 and 1.60 for predicting no change"}}, "known_limit": "Against 12 measured cases on GaN and SiC, ten of this method's conduction edges were within about 0.8 eV, as often high as low. MgO's was about 3 eV too low, and that of an oxide of Al and Ti 1.5 eV too high. So a change in the barrier for electrons between insulators was no better than predicting none.", "caveats": ["By our own rule, a cell is partly crystallised if its cations' strongest Bragg peak is over half a perfect crystal's. Glassy ones have 0.15 to 0.4 of it, and some lie between.", "The hybrid's gaps of these glasses can miss those of real films by about 2 eV either way. Silica's is 9.9 eV against a measured 8.9 (Afanas'ev and Stesmans, 2000), and MgO's barriers on GaN are 2.3 eV for holes and 0.1 for electrons, against a measured 1.2 and 2.8 (Supardan and colleagues, 2019)."], "quench_ps": 13.8, "partly_crystallised": false, "density_g_cm3": 5.655, "optical_permittivity_zz": 3.09, "gap_ev": {"r2scan": 4.704, "hse06": 5.845, "dielectric_dependent_pbe0": 7.363, "dielectric_dependent_pbe0_with_vibrations": 7.469}, "cations": {"B": {"anions_around": 3.05, "median_bond_angstrom": 1.376}, "Hf": {"anions_around": 6.25, "median_bond_angstrom": 2.11}}, "largest_force_left_ev_angstrom": 0.021, "structure_from_learned_potential": {"lattice_angstrom": [[11.404, 0.0, 0.0], [0.0, 11.404, 0.0], [0.0, 0.0, 11.404]], "sites_fractional": [["O", 0.0358, 0.8351, 0.2079], ["Hf", 0.2645, 0.3609, 0.2758], ["O", 0.1382, 0.7563, 0.4257], ["O", 0.4231, 0.6324, 0.2427], ["O", 0.3839, 0.6599, 0.496], ["Hf", 0.5402, 0.5624, 0.5544], ["Hf", 0.4972, 0.7814, 0.1946], ["Hf", 0.2516, 0.2018, 0.7924], ["Hf", 0.7394, 0.6626, 0.0303], ["O", 0.0392, 0.1926, 0.7382], ["B", 0.675, 0.8123, 0.5749], ["O", 0.656, 0.2174, 0.6285], ["O", 0.8597, 0.5163, 0.0133], ["O", 0.4764, 0.4917, 0.0465], ["O", 0.2191, 0.0997, 0.6327], ["O", 0.2863, 0.609, 0.8488], ["B", 0.7807, 0.4293, 0.6209], ["O", 0.3975, 0.1404, 0.1654], ["O", 0.5873, 0.5481, 0.3847], ["O", 0.6287, 0.8337, 0.6842], ["B", 0.3596, 0.3864, 0.6922], ["B", 0.8983, 0.3412, 0.4445], ["B", 0.9336, 0.7702, 0.2187], ["O", 0.7433, 0.0817, 0.1986], ["O", 0.3784, 0.9863, 0.4627], ["O", 0.9798, 0.8166, 0.8209], ["O", 0.2218, 0.503, 0.3576], ["B", 0.5011, 0.0835, 0.1548], ["O", 0.2584, 0.3874, 0.7652], ["O", 0.0021, 0.6409, 0.9259], ["Hf", 0.6714, 0.98, 0.3609], ["B", 0.6064, 0.1352, 0.5595], ["O", 0.6891, 0.3933, 0.2098], ["O", 0.784, 0.087, 0.9976], ["O", 0.6531, 0.2892, 0.8741], ["Hf", 0.5407, 0.4844, 0.2214], ["O", 0.4793, 0.4566, 0.8496], ["B", 0.9472, 0.1929, 0.8179], ["O", 0.0371, 0.8576, 0.5657], ["O", 0.322, 0.2787, 0.9531], ["B", 0.5497, 0.7689, 0.7457], ["O", 0.593, 0.7855, 0.032], ["O", 0.5157, 0.9907, 0.2347], ["O", 0.1515, 0.6842, 0.6235], ["Hf", 0.3227, 0.0238, 0.3092], ["B", 0.1642, 0.5545, 0.1211], ["B", 0.5414, 0.4886, 0.9438], ["B", 0.9722, 0.5614, 0.0101], ["O", 0.6551, 0.5254, 0.9446], ["O", 0.3896, 0.0887, 0.7986], ["O", 0.719, 0.9016, 0.5105], ["Hf", 0.7277, 0.6632, 0.3503], ["O", 0.6681, 0.0536, 0.8282], ["B", 0.7031, 0.0936, 0.0829], ["Hf", 0.0765, 0.1682, 0.3451], ["O", 0.0519, 0.5247, 0.0901], ["O", 0.0008, 0.0654, 0.4822], ["O", 0.158, 0.1289, 0.9194], ["O", 0.8163, 0.3184, 0.3571], ["O", 0.3874, 0.4837, 0.6283], ["O", 0.5314, 0.062, 0.6231], ["O", 0.8762, 0.0921, 0.8098], ["O", 0.6693, 0.457, 0.5895], ["Hf", 0.0565, 0.0391, 0.6506], ["B", 0.8587, 0.0672, 0.2426], ["O", 0.6449, 0.6402, 0.1867], ["O", 0.4308, 0.365, 0.273], ["O", 0.1482, 0.2556, 0.1801], ["O", 0.8934, 0.7573, 0.3349], ["O", 0.413, 0.2805, 0.6917], ["Hf", 0.368, 0.9949, 0.6369], ["O", 0.1324, 0.9385, 0.7694], ["B", 0.1111, 0.7612, 0.5458], ["Hf", 0.0125, 0.9004, 0.3915], ["O", 0.1939, 0.6611, 0.1669], ["O", 0.8102, 0.721, 0.8839], ["Hf", 0.2841, 0.6644, 0.3553], ["O", 0.2534, 0.1998, 0.364], ["O", 0.1509, 0.9944, 0.3437], ["O", 0.5843, 0.1077, 0.071], ["O", 0.8506, 0.9803, 0.3272], ["Hf", 0.2372, 0.1646, 0.0623], ["O", 0.6217, 0.8146, 0.3167], ["O", 0.8655, 0.7326, 0.1301], ["B", 0.9284, 0.7244, 0.8756], ["O", 0.8179, 0.5205, 0.3164], ["Hf", 0.3142, 0.6628, 0.6852], ["O", 0.8137, 0.4518, 0.7343], ["O", 0.3432, 0.8323, 0.6749], ["O", 0.5097, 0.6639, 0.7041], ["O", 0.3303, 0.8359, 0.2634], ["O", 0.6209, 0.1204, 0.4421], ["Hf", 0.7862, 0.3937, 0.8882], ["B", 0.0881, 0.8627, 0.8475], ["Hf", 0.558, 0.1807, 0.772], ["B", 0.4922, 0.8068, 0.9646], ["O", 0.0112, 0.3066, 0.4235], ["B", 0.7714, 0.0769, 0.8756], ["O", 0.9204, 0.2819, 0.89], ["O", 0.956, 0.1239, 0.2201], ["O", 0.6743, 0.6993, 0.527], ["O", 0.869, 0.3901, 0.5489], ["O", 0.3944, 0.8189, 0.0367], ["Hf", 0.2047, 0.8336, 0.1065], ["B", 0.7747, 0.4102, 0.2919], ["O", 0.248, 0.4679, 0.1062], ["O", 0.1423, 0.8381, 0.9514], ["Hf", 0.323, 0.4608, 0.9312], ["O", 0.5013, 0.8122, 0.848], ["O", 0.2289, 0.0024, 0.1333]]}, "structure_after_r2scan": {"lattice_angstrom": [[10.714, 0.192, 0.262], [0.192, 11.79, -0.012], [0.262, -0.012, 11.414]], "sites_fractional": [["O", 0.0207, 0.8402, 0.2188], ["Hf", 0.2254, 0.3673, 0.3089], ["O", 0.1138, 0.762, 0.4471], ["O", 0.4077, 0.6187, 0.2567], ["O", 0.3652, 0.6579, 0.5134], ["Hf", 0.5404, 0.5708, 0.5716], ["Hf", 0.4867, 0.7578, 0.1948], ["Hf", 0.2641, 0.2068, 0.8148], ["Hf", 0.7453, 0.6426, 0.0368], ["O", 0.0909, 0.195, 0.7312], ["B", 0.6458, 0.8224, 0.5625], ["O", 0.6762, 0.2386, 0.586], ["O", 0.8934, 0.5209, 0.9901], ["O", 0.4722, 0.4684, 0.0701], ["O", 0.2327, 0.0421, 0.5855], ["O", 0.2866, 0.6053, 0.8663], ["B", 0.8143, 0.4529, 0.6213], ["O", 0.4038, 0.1367, 0.1555], ["O", 0.5803, 0.5455, 0.3997], ["O", 0.5659, 0.8595, 0.6542], ["B", 0.3545, 0.3968, 0.7136], ["B", 0.9457, 0.359, 0.4456], ["B", 0.925, 0.7657, 0.2309], ["O", 0.7413, 0.0588, 0.1646], ["O", 0.4417, 0.967, 0.4366], ["O", 0.9511, 0.8511, 0.8451], ["O", 0.1866, 0.5157, 0.3811], ["B", 0.4991, 0.0624, 0.129], ["O", 0.2498, 0.3915, 0.7915], ["O", 0.0126, 0.6658, 0.897], ["Hf", 0.6302, 0.9728, 0.3576], ["B", 0.6234, 0.1615, 0.5163], ["O", 0.6927, 0.3808, 0.2428], ["O", 0.8, 0.0738, 0.9633], ["O", 0.6811, 0.2895, 0.8405], ["Hf", 0.5281, 0.4681, 0.2471], ["O", 0.4813, 0.4523, 0.8703], ["B", 0.9852, 0.198, 0.8077], ["O", 0.0065, 0.8722, 0.5829], ["O", 0.3147, 0.2814, 0.9706], ["B", 0.4864, 0.7929, 0.7357], ["O", 0.5832, 0.7496, 0.0294], ["O", 0.5047, 0.9702, 0.2059], ["O", 0.1288, 0.7087, 0.6505], ["Hf", 0.319, 0.0116, 0.3099], ["B", 0.1666, 0.5575, 0.1243], ["B", 0.5441, 0.4698, 0.9665], ["B", 0.0034, 0.5742, 0.9662], ["O", 0.668, 0.4962, 0.9689], ["O", 0.4029, 0.0914, 0.772], ["O", 0.7043, 0.9029, 0.4986], ["Hf", 0.7205, 0.6562, 0.3488], ["O", 0.6926, 0.0624, 0.7834], ["B", 0.7094, 0.0693, 0.0497], ["Hf", 0.0603, 0.1556, 0.3481], ["O", 0.1082, 0.53, 0.0193], ["O", 0.9726, 0.0728, 0.488], ["O", 0.1682, 0.1226, 0.9356], ["O", 0.8685, 0.3256, 0.3585], ["O", 0.38, 0.492, 0.651], ["O", 0.5374, 0.0985, 0.5847], ["O", 0.9091, 0.1064, 0.7818], ["O", 0.6954, 0.4829, 0.5986], ["Hf", 0.0599, 0.0354, 0.6459], ["B", 0.8486, 0.0495, 0.2284], ["O", 0.6373, 0.6179, 0.1915], ["O", 0.4051, 0.3666, 0.3156], ["O", 0.1279, 0.2636, 0.1951], ["O", 0.8828, 0.753, 0.3477], ["O", 0.4183, 0.2954, 0.7032], ["Hf", 0.401, 0.987, 0.6239], ["O", 0.1243, 0.9504, 0.7798], ["B", 0.0858, 0.7754, 0.5666], ["Hf", 0.9826, 0.9033, 0.4039], ["O", 0.1673, 0.6612, 0.1719], ["O", 0.7951, 0.7204, 0.8902], ["Hf", 0.2638, 0.6619, 0.3738], ["O", 0.2492, 0.1696, 0.3519], ["O", 0.1363, 0.9834, 0.3562], ["O", 0.5831, 0.0749, 0.0351], ["O", 0.8282, 0.9721, 0.317], ["Hf", 0.2305, 0.166, 0.0835], ["O", 0.6148, 0.802, 0.306], ["O", 0.8639, 0.716, 0.1442], ["B", 0.9161, 0.7454, 0.8746], ["O", 0.8278, 0.5175, 0.3183], ["Hf", 0.2978, 0.6612, 0.7047], ["O", 0.8506, 0.4613, 0.7346], ["O", 0.356, 0.8294, 0.7014], ["O", 0.4973, 0.6728, 0.7141], ["O", 0.3147, 0.8232, 0.2728], ["O", 0.6421, 0.1359, 0.4015], ["Hf", 0.8094, 0.3916, 0.8799], ["B", 0.0708, 0.8874, 0.8643], ["Hf", 0.5805, 0.194, 0.7354], ["B", 0.484, 0.7937, 0.9648], ["O", 0.0673, 0.3136, 0.431], ["B", 0.7932, 0.0788, 0.8428], ["O", 0.9534, 0.2796, 0.885], ["O", 0.9526, 0.1067, 0.2166], ["O", 0.6588, 0.7096, 0.5273], ["O", 0.9093, 0.4193, 0.5418], ["O", 0.3786, 0.8042, 0.042], ["Hf", 0.1928, 0.8369, 0.1166], ["B", 0.7931, 0.4078, 0.3043], ["O", 0.241, 0.4647, 0.1496], ["O", 0.1245, 0.8594, 0.9663], ["Hf", 0.3087, 0.4594, 0.9548], ["O", 0.5014, 0.8242, 0.8547], ["O", 0.2272, 0.0007, 0.1459]]}, "run_times": ["r²SCAN and HSE06 on the channel's crystal in our DFT code (8 atoms): 8 s on 16 vCPUs (Intel Xeon).", "melt, quench and vibrations of the glass with PET-MAD, 6 runs (110 atoms): 899 to 1,088 s each on 4 vCPUs (Intel Xeon).", "r²SCAN relaxation of the glass in our DFT code, 6 runs (110 atoms): 247 to 1,365 s each on 16 vCPUs (AMD EPYC, Intel Xeon).", "levels of the glass in our DFT code, once with HSE06 and twice with dielectric-dependent PBE0, 6 runs (110 atoms): 320 to 625 s each on 16 vCPUs (AMD EPYC, Intel Xeon).", "melt and quench of the insulator on the channel with PET-MAD, 10 runs (279 atoms): 681 to 1,818 s each on 16 vCPUs (AMD EPYC, Intel Xeon).", "r²SCAN relaxation of the stack in our DFT code, 10 runs (375 atoms): 219 to 516 s each on 16 vCPUs (AMD EPYC)."]}